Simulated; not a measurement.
{"property": "hyperfine couplings of a paramagnetic defect, as ESR and ENDOR would see them", "host": "β-Si₃N₄", "formula": "Si3N4", "defect": "an interstitial H next to an interstitial O", "symbol": "H_i–O_i", "charge": 0, "spin_S": "1/2", "method": "Every coupling is calculated by DFT, and not measured, in the plane-wave PAW program VASP 6.6.1 (a patched build), with the tensors as in Szász, Hornos, Marsman and Gali (Phys. Rev. B 88, 075202). Each is under its method's name: the screened hybrid HSE06; DD-PBE0, an unscreened hybrid with a share of 1/ε∞ = 0.248 of exact exchange (with ε∞ from r²SCAN in our DFT code); the meta-GGA r²SCAN; or the GGA PBEsol. With less exact exchange a trapped carrier tends to spread further. The cell has 168 sites, on r²SCAN's lattice from our DFT code, with the Γ point alone, a cutoff of 400 eV and the PAW files H, N, O and Si_GW. The starting structure and the spin came from an earlier search over sites, shapes and spins, in r²SCAN and HSE06 in our DFT code. HSE06 relaxed it at that spin, aiming at forces under 0.05 eV/Å. Each method was then made self-consistent at that one structure and spin, from HSE06's orbitals. The contact term includes VASP's perturbative term for the core's polarisation at N and O, which VASP finds with a GGA's potential in every method. It leaves out the frozen core's polarisation at Si. The calculation is scalar-relativistic, with no spin–orbit coupling, and so has no g shift and no orbital term. It has no vibrations either. Nuclear spins, moments and abundances are from EasySpin's table, after Stone (IAEA INDC(NDS)-0658 and 0650).", "lab_check": "For nuclei other than transition-metal guests' own, the method passed its check against 73 measured couplings of 45 centres: HSE06's median error in a coupling's size was 7%, with 65 within 30%. DD-PBE0's was 7%, r²SCAN's 10% and PBEsol's 19%. HSE06's median error in 16 measured quadrupole couplings' sizes was 8%, and 58 of 71 centres had the point group of their source's model. Signs weren't checked, and many of the measured values were read from abstracts or from others' tables. Another 8 measured centres have no finished calculation.", "known_error": "In tests in HSE06 on a few centres, the largest coupling of the atom with the most spin changed by up to 7% in a cell twice as large (5 centres, in SiC, AlN, Si₃N₄ and HfO₂), by up to 3% with a higher cutoff and finer grids (9 centres), and by under 1% when relaxed further (10). In the first two of those tests, weaker couplings changed by up to 11% and 6%. All of those were at the Γ point. For five more centres in smaller cells of InGaZnO₄, In₂O₃ and ZnO, three of them at a mean-value point, the higher cutoff and finer grids changed none by over 4%. In narrower gaps the spin reaches further, and the errors are larger: for Se⁺ in Si, in PBEsol, 512 sites on a mesh changed the nearest Si's coupling by about 20%, and a weaker one by over a factor of two. Each PAW file was tested on a few small radicals or free ions, against all-electron X2C in PySCF in the same functional, with the coupling's operator by our own code. Each isotope below has VASP's error in a for the worst test with s-like spin, and for the worst with pure p or d spin, whose a comes from polarisation alone, where there was such a test. Those errors are percentages of the all-electron HSE06 value, and a positive one lies on the side away from zero. With p or d spin, much of r²SCAN's and PBEsol's difference from HSE06 in a is this error in the core's treatment, so b and the atoms' spins compare the functionals more fairly. The field gradients weren't tested in that way. Quadrupole couplings of B, Zn, Ga, Ge and In may be somewhat off. Searching 61 defects again, with three times the random moves, found a lower state at 7 of their 183 stable charges (4%).", "definitions": "Couplings are for H = S·A·I, with the state's whole spin S, and include the sign of the isotope's magnetic moment. The isotropic part a is the contact term. The axial part b is half of the dipolar principal value of largest size, so an axial tensor has a + 2b along its axis and a − b across it. At g = 2, 28.0 MHz splits a line by 1 mT. Vzz is the electric field gradient's principal value of largest size, and η is |Vxx − Vyy|/|Vzz|. In the methods other than HSE06, b and Vzz are from the principal values whose axes lie nearest to HSE06's. An atom's spin is the net spin, in electrons, of all the space that is nearer to it than to any other atom, so a vacancy's is shared among its neighbours. The parts by angular momentum are those within its PAW sphere, which misses much of a diffuse orbital and can take in some of a neighbour's. Places are in Å from the defect's middle. They and the axes are in the Cartesian frame of the primitive cell below. A small v is a vacancy.", "notes": ["In the search this charge was never the lowest, at any Fermi level in the gap, so it would be seen only out of equilibrium, as after light or irradiation."], "structure_in_HSE06": {"in_words": "One O lies between the sites, with 1 H at 0.97 Å, 4 N at 2.16 to 2.64 Å and 1 Si at 2.22 Å. One H lies between the sites, with 1 O at 0.97 Å, 6 N at 2.33 to 2.77 Å and 3 Si at 2.63 to 2.70 Å. Those two atoms are 0.97 Å apart.", "atoms_as_element_x_y_z_spin": ["O 0.06 -0.16 -0.45 0.60", "H -0.06 0.16 0.45 0.02", "N -1.34 -1.79 -0.35 0.31", "Si 0.34 -2.36 -0.36 -0.01", "N -2.29 0.44 1.09 0.00"]}, "spin_on_all_atoms_by_element": {"HSE06": {"H": 0.02, "N": 0.39, "O": 0.6, "Si": -0.01}, "DD-PBE0": {"H": 0.02, "N": 0.39, "O": 0.6, "Si": -0.01}, "r²SCAN": {"H": 0.02, "N": 0.43, "O": 0.56, "Si": -0.01}, "PBEsol": {"H": 0.02, "N": 0.46, "O": 0.51, "Si": 0.01}}, "isotopes": {"¹⁷O": {"I": "5/2", "γ/2π_MHz/T": -5.774, "Q_barn": -0.0256, "natural_abundance_percent": 0.038, "tests_on_radicals": {"with s-like spin": {"all_electron_a_in_HSE06_MHz": -275, "VASP's_error_percent": {"HSE06": 3, "r²SCAN": 15, "PBEsol": 6}}, "with pure p spin": {"all_electron_a_in_HSE06_MHz": -58.8, "VASP's_error_percent": {"HSE06": 5, "r²SCAN": 69, "PBEsol": 19}}, "VASP's_error_in_b_in_HSE06_percent": 2}}, "¹H": {"I": "1/2", "γ/2π_MHz/T": 42.577, "natural_abundance_percent": 99.9885, "tests_on_radicals": {"with s-like spin": {"all_electron_a_in_HSE06_MHz": 1440, "VASP's_error_percent": {"HSE06": 0, "r²SCAN": 1, "PBEsol": 0}}}}, "¹⁴N": {"I": "1", "γ/2π_MHz/T": 3.078, "Q_barn": 0.02044, "natural_abundance_percent": 99.632, "tests_on_radicals": {"with s-like spin": {"all_electron_a_in_HSE06_MHz": 127, "VASP's_error_percent": {"HSE06": 2, "r²SCAN": 13, "PBEsol": 5}}, "with pure p spin": {"all_electron_a_in_HSE06_MHz": 26.2, "VASP's_error_percent": {"HSE06": 6, "r²SCAN": 67, "PBEsol": 22}}, "VASP's_error_in_b_in_HSE06_percent": 3}}, "²⁹Si": {"I": "1/2", "γ/2π_MHz/T": -8.465, "natural_abundance_percent": 4.6832, "tests_on_radicals": {"with s-like spin": {"all_electron_a_in_HSE06_MHz": -416, "VASP's_error_percent": {"HSE06": 1, "r²SCAN": -5, "PBEsol": 2}}, "with pure p spin": {"all_electron_a_in_HSE06_MHz": -145, "VASP's_error_percent": {"HSE06": 3, "r²SCAN": -15, "PBEsol": 8}}, "VASP's_error_in_b_in_HSE06_percent": -1}}}, "about_the_shells": "No symmetry was imposed on the runs. The approximate point group has those of the crystal's operations that keep the nearby atoms within 0.07 Å (0.2 Å in a flexible network, if its bonds match), and the main spins and their couplings within 15%, in HSE06 or on a mesh if one was run. Spins and tensors are averaged over it, since the supercell and its k-point often have less symmetry than the defect. Where they split like nuclei by more than that, the group found is too low. A shell is the nuclei of one element that lie about as far from the defect's middle and whose principal values match within about 5% of the largest, by symmetry or by chance. Its values are their mean, and its place, neighbours and axis are those of one of them. Only the defect's own atoms, those with the most spin and the most strongly coupled are given, and none that lies nearly as close to the defect's image in the next cell. The values are for one frozen structure, whose spin can be gathered on fewer atoms than ESR finds. A real centre that hops or tunnels between like distortions shows their average, and one on another of the host's sites may differ.", "approximate_point_group": "C1", "shells": [{"nucleus": "¹⁷O", "count": 1, "role": "the defect's own and the one with the most spin in HSE06", "place_Å": "0.06 -0.16 -0.45", "neighbours": "1 H at 0.97 Å", "spin_on_each_atom": {"HSE06": 0.596, "DD-PBE0": 0.597, "r²SCAN": 0.561, "PBEsol": 0.512}, "spin_in_its_sphere_in_HSE06": {"s": 0.011, "p": 0.542}, "isotropic_a_MHz": {"HSE06": -57.4, "DD-PBE0": -56.5, "r²SCAN": -87.1, "PBEsol": -34.9}, "core's_part_of_a_in_HSE06_MHz": 89.7, "axial_b_MHz": {"HSE06": -105, "DD-PBE0": -105, "r²SCAN": -99.6, "PBEsol": -88.7}, "principal_values_in_HSE06_MHz": [-268, 48.2, 47.3], "axis_of_b_in_HSE06": "0.78 0.62 -0.07", "quadrupole_coupling_eQVzz/h_MHz": {"HSE06": 10.8, "DD-PBE0": 10.8, "r²SCAN": 10.3, "PBEsol": 9.06}, "η_in_HSE06": 0.36}, {"nucleus": "¹H", "count": 1, "role": "the defect's own", "place_Å": "-0.06 0.16 0.45", "from_the_nearest_atom_with_the_most_spin_Å": 0.97, "neighbours": "1 O at 0.97 Å", "spin_on_each_atom": {"HSE06": 0.02, "DD-PBE0": 0.02, "r²SCAN": 0.018, "PBEsol": 0.022}, "spin_in_its_sphere_in_HSE06": {"s": -0.011, "p": 0.006}, "isotropic_a_MHz": {"HSE06": -45.1, "DD-PBE0": -44.9, "r²SCAN": -44.9, "PBEsol": -34.0}, "axial_b_MHz": {"HSE06": 32.0, "DD-PBE0": 32.0, "r²SCAN": 30.2, "PBEsol": 27.1}, "principal_values_in_HSE06_MHz": [-95.4, -58.9, 18.9], "axis_of_b_in_HSE06": "-0.11 0.35 0.93"}, {"nucleus": "¹⁴N", "count": 1, "place_Å": "-1.34 -1.79 -0.35", "from_the_nearest_atom_with_the_most_spin_Å": 2.16, "neighbours": "3 Si at 1.75 to 1.77 Å", "spin_on_each_atom": {"HSE06": 0.313, "DD-PBE0": 0.312, "r²SCAN": 0.324, "PBEsol": 0.32}, "spin_in_its_sphere_in_HSE06": {"s": 0.011, "p": 0.224}, "isotropic_a_MHz": {"HSE06": 19.8, "DD-PBE0": 19.7, "r²SCAN": 26.3, "PBEsol": 13.5}, "core's_part_of_a_in_HSE06_MHz": -17.5, "axial_b_MHz": {"HSE06": 17.5, "DD-PBE0": 17.5, "r²SCAN": 18.2, "PBEsol": 17.2}, "principal_values_in_HSE06_MHz": [54.9, 2.31, 2.27], "axis_of_b_in_HSE06": "0.56 0.83 -0.01", "quadrupole_coupling_eQVzz/h_MHz": {"HSE06": -0.6, "DD-PBE0": -0.6, "r²SCAN": -0.54, "PBEsol": -0.42}, "η_in_HSE06": 0.18}, {"nucleus": "²⁹Si", "count": 1, "place_Å": "-2.15 -1.29 1.12", "from_the_nearest_atom_with_the_most_spin_Å": 2.94, "neighbours": "4 N at 1.71 to 1.75 Å", "spin_on_each_atom": {"HSE06": 0.002, "DD-PBE0": 0.002, "r²SCAN": 0.002, "PBEsol": 0.005}, "spin_in_its_sphere_in_HSE06": {"s": -0.001, "p": -0.002, "d": 0.002}, "isotropic_a_MHz": {"HSE06": 9.25, "DD-PBE0": 9.2, "r²SCAN": 10.2, "PBEsol": 7.78}, "axial_b_MHz": {"HSE06": -0.79, "DD-PBE0": -0.79, "r²SCAN": -0.81, "PBEsol": -0.81}, "principal_values_in_HSE06_MHz": [10.1, 10.0, 7.68], "axis_of_b_in_HSE06": "0.60 0.62 -0.51"}, {"nucleus": "¹⁴N", "count": 1, "place_Å": "2.58 0.03 -0.36", "from_the_nearest_atom_with_the_most_spin_Å": 2.53, "neighbours": "3 Si at 1.74 Å", "spin_on_each_atom": {"HSE06": 0.05, "DD-PBE0": 0.049, "r²SCAN": 0.061, "PBEsol": 0.071}, "spin_in_its_sphere_in_HSE06": {"s": 0.002, "p": 0.037}, "isotropic_a_MHz": {"HSE06": 2.8, "DD-PBE0": 2.76, "r²SCAN": 4.16, "PBEsol": 2.1}, "core's_part_of_a_in_HSE06_MHz": -2.89, "axial_b_MHz": {"HSE06": 3.07, "DD-PBE0": 3.05, "r²SCAN": 3.62, "PBEsol": 3.93}, "principal_values_in_HSE06_MHz": [8.93, -0.27, -0.26], "axis_of_b_in_HSE06": "1.00 0.01 0.02", "quadrupole_coupling_eQVzz/h_MHz": {"HSE06": -2.39, "DD-PBE0": -2.4, "r²SCAN": -2.3, "PBEsol": -2.06}, "η_in_HSE06": 0.07}, {"nucleus": "²⁹Si", "count": 1, "place_Å": "-2.13 -1.27 -1.83", "from_the_nearest_atom_with_the_most_spin_Å": 2.82, "neighbours": "4 N at 1.72 to 1.76 Å", "spin_on_each_atom": {"HSE06": 0.0, "DD-PBE0": 0.001, "r²SCAN": 0.001, "PBEsol": 0.003}, "spin_in_its_sphere_in_HSE06": {"s": -0.001, "p": -0.002, "d": 0.002}, "isotropic_a_MHz": {"HSE06": 7.75, "DD-PBE0": 7.7, "r²SCAN": 8.65, "PBEsol": 6.35}, "axial_b_MHz": {"HSE06": -0.85, "DD-PBE0": -0.85, "r²SCAN": -0.88, "PBEsol": -0.89}, "principal_values_in_HSE06_MHz": [8.69, 8.52, 6.05], "axis_of_b_in_HSE06": "0.62 0.55 0.56"}, {"nucleus": "²⁹Si", "count": 1, "place_Å": "2.32 1.75 -0.36", "from_the_nearest_atom_with_the_most_spin_Å": 2.96, "neighbours": "4 N at 1.73 to 1.74 Å", "spin_on_each_atom": {"HSE06": -0.001, "DD-PBE0": -0.001, "r²SCAN": -0.001, "PBEsol": 0.0}, "spin_in_its_sphere_in_HSE06": {"d": -0.001}, "isotropic_a_MHz": {"HSE06": -2.04, "DD-PBE0": -2.07, "r²SCAN": -2.15, "PBEsol": -2.46}, "axial_b_MHz": {"HSE06": -0.47, "DD-PBE0": -0.47, "r²SCAN": -0.47, "PBEsol": -0.49}, "principal_values_in_HSE06_MHz": [-2.98, -1.58, -1.57], "axis_of_b_in_HSE06": "0.66 0.75 0.04"}, {"nucleus": "²⁹Si", "count": 1, "place_Å": "2.56 -0.92 1.10", "from_the_nearest_atom_with_the_most_spin_Å": 3.04, "neighbours": "4 N at 1.72 to 1.74 Å", "spin_on_each_atom": {"HSE06": 0.0, "DD-PBE0": 0.0, "r²SCAN": 0.0, "PBEsol": 0.001}, "isotropic_a_MHz": {"HSE06": 2.22, "DD-PBE0": 2.2, "r²SCAN": 2.78, "PBEsol": 2.54}, "axial_b_MHz": {"HSE06": -0.41, "DD-PBE0": -0.41, "r²SCAN": -0.41, "PBEsol": -0.41}, "principal_values_in_HSE06_MHz": [2.64, 2.62, 1.4], "axis_of_b_in_HSE06": "0.81 -0.23 0.54"}], "agreement_between_methods": {"about": "Each is against HSE06. The overlap is 1 − Σ|s − s′|/Σ(|s| + |s′|) over all atoms, and is 1 where their spins are the same. The counts and the mean are over the shells above that have a principal value of 5 MHz or more in HSE06, and the mean is of the changes' sizes, in the principal value whose axis lies nearest to that of HSE06's largest. DD-PBE0 has nearly HSE06's share of exact exchange in this host, so their agreement is little test.", "DD-PBE0": {"overlap_of_the_atoms'_spins": 1.0, "shells_with_the_same_sign_of_a": "6 of 6", "same_strongest_shell": true, "mean_change_in_the_largest_principal_value_percent": 0}, "r²SCAN": {"overlap_of_the_atoms'_spins": 0.96, "shells_with_the_same_sign_of_a": "6 of 6", "same_strongest_shell": true, "mean_change_in_the_largest_principal_value_percent": 12}, "PBEsol": {"overlap_of_the_atoms'_spins": 0.92, "shells_with_the_same_sign_of_a": "6 of 6", "same_strongest_shell": true, "mean_change_in_the_largest_principal_value_percent": 16}}, "host_crystal": {"space_group": "P6_3/m", "primitive_cell_Å": ["0.0000 0.0000 -2.9061", "3.8027 -6.5865 0.0000", "-7.6055 0.0000 0.0000"], "supercell_matrix": [[0, 2, 1], [0, 1, -1], [-4, -1, 0]], "nearest_image_Å": 13.2}, "run_times": ["a rough start in PBEsol or PBEsol+U, an HSE06 relaxation, and the couplings in HSE06 and then in the three other methods, in VASP (170 atoms): 5,708 s on 16 vCPUs (AMD EPYC)."]}